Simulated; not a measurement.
{"formula": "AlGe", "space_group": "Cmc2_1", "property": "electric field gradients and quadrupole couplings", "method": {"name": "r²SCAN", "program": "dft", "known_error": "In our tests on 74 crystals, 83 quadrupole couplings of various elements lay typically 10% from the measured ones, and within 25% four times in five, though small ones can be far off."}, "notes": ["The gradients are for atoms at rest. Vzz is the tensor's principal value of largest size. A coupling is the size of eQVzz/h, for the isotope's tabulated quadrupole moment Q (Stone, IAEA, INDC(NDS)-0833, 2021)."], "caution": "Some of these results are doubtful; see the notes after them.", "structure": {"cell": {"a": 3.004, "b": 7.944, "c": 7.234}, "sites": [["Al", "4a", 0, 0.1482, 0], ["Ge", "4a", 0, 0.1299, 0.343]], "relaxed_in": "r²SCAN", "starting_structure": "a calculated one from the Alexandria database"}, "values": {"sites": {"Al": {"Vzz_1e21_V_per_m2": 2.32, "asymmetry": 0.3, "Vzz_axis": "along a", "isotope": "27Al", "quadrupole_coupling_size_MHz": 8.21, "highest_NQR_line_MHz": 2.42}, "Ge": {"Vzz_1e21_V_per_m2": 17.5, "asymmetry": 0.46, "isotope": "73Ge", "quadrupole_coupling_size_MHz": 82.9, "highest_NQR_line_MHz": 13.6}}}, "ground_state": {"method": "r²SCAN", "program": "dft", "energy_above_hull_meV_per_atom": 70, "magnetic_order": "none"}, "notes_on_the_results": {"notes": ["By Löwdin's projections, Al's p orbital along the axis of Vzz holds 0.57 electrons, and the two across it 0.64 each on average. These counts move charge from anions to cations, so they compare only between sites with like neighbours, and to about 0.03 electron. In our tests an imbalance of under 0.2 electron followed the gradient poorly.", "At Ge, a coarser mesh of k-points may change the gradient by up to a quarter, or by 0.04 × 10²¹ V/m² where it is small."]}, "run_times": {"this_property": ["r²SCAN single point with electric field gradients, 2 runs (4 atoms): 9 s (4,704 k-points) and 26 s (11,760 k-points) on 16 vCPUs (AMD EPYC).", "r²SCAN single point (4 atoms, 2,520 k-points): 28 s on 4 vCPUs (AMD EPYC).", "Together these used 11 vCPU-minutes."]}}